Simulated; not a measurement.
{"series": "ZrO2 with 4 X on cation sites, in a cell of 32 formula units, as a (111) film at -2% strain", "what_changes": "the element X", "about": "These values are gathered from the members' own records, and the series may have further members that aren't given here. A pair of members is compared in the methods that have both. The methods disagree on it if two put it in opposite orders, each by more than any stated margin, and it's otherwise too close to tell if one is within that margin. Signs are counted likewise. A percentage is null where the mean size is within the margin. Agreement between methods doesn't show that they're right.", "quantities": [{"quantity": "the tetragonal (P4₂/nmc) phase's energy over that of the polar phase in the film's named orientation, in meV per formula unit"}, {"quantity": "the best-oriented polar phase's energy over that of the polar phase in the film's named orientation, in meV per formula unit"}, {"quantity": "the polar phase's gap, in eV", "methods_and_checks": ["DFT, from structures that the learned potential PET-MAD proposed. Each semilocal functional has its own relaxations, and any other method is a single point on those of r²SCAN+rVV10. A film is a bulk cell, strained from its own composition's stress-free polar phase. The gap counts a defect's level. The nearest checks against measurements follow. The HSE06 gap, against a film of Hf0.5Zr0.5O2: 6% too high on 1 value (mark 10%). This met our marks."], "agreement": {"margin": 0.03, "all methods": {"on_each_pair's_order": {"agree": 1, "disagree": 0}}}}, {"quantity": "the barrier to uniform reversal by the tetragonal structure, in meV per formula unit"}, {"quantity": "the barrier to uniform reversal across the cation planes, in meV per formula unit"}, {"quantity": "the barrier on the lowest free path found, in meV per formula unit"}, {"quantity": "the polarisation that reverses by the tetragonal structure, in μC/cm²", "methods_and_checks": ["DFT, from structures that the learned potential PET-MAD proposed. Each semilocal functional has its own relaxations, and any other method is a single point on those of r²SCAN+rVV10. A film is a bulk cell, strained from its own composition's stress-free polar phase. The nearest checks against measurements follow, for r²SCAN+rVV10. The polarisation by the tetragonal route, against spontaneous ones inferred from Y-doped HfO2 films: 12% off on 3 values (mark 20%). This met our marks. That polarisation, against √3 times the remanent one of (111) HfO2 films with Ce, Y or Zr: 2.1 times as large on 5 values (mark 20%); the changes are 46% off; 2 of 2 go the right way. This missed our marks. A remanent value counts only the part of a film that is polar and switches."], "agreement": {"margin": 0.3, "all methods": {"on_each_pair's_order": {"agree": 1, "disagree": 0}}}}, {"quantity": "the polarisation that reverses across the cation planes, in μC/cm²", "methods_and_checks": ["DFT, from structures that the learned potential PET-MAD proposed. Each semilocal functional has its own relaxations, and any other method is a single point on those of r²SCAN+rVV10. A film is a bulk cell, strained from its own composition's stress-free polar phase. The nearest checks against measurements follow, for r²SCAN+rVV10. The polarisation by the tetragonal route, against spontaneous ones inferred from Y-doped HfO2 films: 12% off on 3 values (mark 20%). This met our marks. That polarisation, against √3 times the remanent one of (111) HfO2 films with Ce, Y or Zr: 2.1 times as large on 5 values (mark 20%); the changes are 46% off; 2 of 2 go the right way. This missed our marks. A remanent value counts only the part of a film that is polar and switches."], "agreement": {"margin": 0.3, "all methods": {"on_each_pair's_order": {"agree": 1, "disagree": 0}}}}]}